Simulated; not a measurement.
{"formula": "Ca2EuIrO6", "space_group": "R-3", "property": "relaxed structure and formation energy", "method": {"name": "r²SCAN", "program": "our DFT code", "known_error": "On oxides and halides in our tests, it missed measured formation enthalpies by 0.07 eV per atom and volumes by 1% on average. Its competing phases and elements may have used any of our builds. Put on one zero, their energies agreed within 0.13 meV per atom in nine of ten, but about one magnetic run in fifty ended in another state."}, "notes": ["A learned potential took the relaxation's first steps, and DFT finished it. No distortion of lower symmetry was looked for, except any that an order of spins or orbitals brings, so the crystal may be unstable against one.", "The values with spin–orbit coupling rest on a further run, with no atom moved and the spins started along c. All the others leave it out. In our tests on six compounds, our DFT code and VASP differed by 0.01 eV per atom on average in the coupling's effect on the formation energy.", "The hull is built from a list of measured and predicted phases of these elements, in the same method. Most of those were relaxed by a learned potential and then loosely by DFT, which in a few left the potential's cell as it was.", "In our tests the cohesive energies of 22 transition metals missed by 0.4 eV per atom on average, and a compound carries its elements' errors in proportion.", "The states at the Fermi level are averaged over about 0.1 eV.", "Our list of phases has no other structure of this formula, so none was compared.", "r²SCAN can make the volume of a compound of divalent Eu 5% too small. It also binds trivalent Eu too weakly, by about 0.6 eV for each Eu atom beyond its usual error, in our test against measurement.", "The magnetic orders were compared without spin–orbit coupling, which is strong on Ir, and can change which is lowest.", "r²SCAN can give a metal moments that are too large, or that the real one lacks, and can choose the wrong order."], "caution": "Some of these results are doubtful; see the notes after them.", "structure": {"cell": {"a": 5.832, "c": 13.687}, "sites": [["Ca", "6c", 0, 0, 0.2739], ["Eu", "3a", 0, 0, 0], ["Ir", "3b", 0, 0, 0.5], ["O", "18f", 0.0401, 0.2909, 0.5834]], "relaxed_in": "r²SCAN", "before_relaxation": {"source": "a calculated one, made by putting other elements into a structure from the Materials Project or the Crystallography Open Database and relaxing it with the learned potential PET-OMat", "space_group": "R-3", "cell": {"a": 5.889, "c": 13.915}, "sites": [["Ca", "6c", 0, 0, 0.2769], ["Eu", "3a", 0, 0, 0], ["Ir", "3b", 0, 0, 0.5], ["O", "18f", 0.0375, 0.2896, 0.5837]]}}, "values": {"formation_energy_eV_per_atom": -2.395, "energy_above_hull_meV_per_atom": 61, "cohesive_energy_eV_per_atom": 5.45, "band_gap_eV": 0.0, "states_at_fermi_level_per_eV_per_atom": 0.35, "unenhanced_sommerfeld_coefficient_mJ_per_K2_per_mol_of_atoms": 0.81, "density_g_per_cm3": 6.43, "volume_Å3_per_atom": 13.44, "magnetic_order": "ferrimagnetic", "kind_of_order_is_decided_in_this_method": true, "net_moment_μB_per_formula_unit": 4.0, "formation_energy_with_spin_orbit_eV_per_atom": -2.415, "band_gap_with_spin_orbit_eV": 0.0, "states_at_fermi_level_with_spin_orbit_per_eV_per_atom": 0.3, "dimensions_of_bonding": 3, "is_polar": false, "nearest_neighbours_Å": {"Ir–O": 1.96, "Eu–O": 2.3, "Ca–O": 2.33}, "neighbours": {"Ca": "6 O (3 at 2.33 and 3 at 2.52 Å) [3 more O at 3.28 Å]", "Eu": "6 O at 2.30 Å [EuO₆ octahedron, angles 82 to 98°]", "Ir": "6 O at 1.96 Å [IrO₆ octahedron]", "O": "1 Ir at 1.96 Å, 1 Eu at 2.30 Å and 2 Ca at 2.33 and 2.52 Å"}, "shortest_distances_of_other_pairs_Å": {"Ca–Ir": 3.09, "Ca–Eu": 3.46, "Ca–Ca": 3.74}, "lowest_mixture_of_other_formulas": [{"formula": "Ca5Ir3O12", "space_group": "P-62m", "share_of_atoms": 0.5, "formation_energy_eV_per_atom": -2.159, "structure_is_from": "OQMD"}, {"formula": "Eu6IrO12", "space_group": "R-3", "share_of_atoms": 0.317, "formation_energy_eV_per_atom": -2.709, "structure_is_by_analogy": true}, {"formula": "CaO", "space_group": "Fm-3m", "share_of_atoms": 0.1, "formation_energy_eV_per_atom": -3.219, "structure_is_from": "the Materials Project"}, {"formula": "Ca3IrO6", "space_group": "R-3", "share_of_atoms": 0.083, "formation_energy_eV_per_atom": -2.364, "structure_is_from": "OQMD"}], "energy_above_that_mixture_meV_per_atom": 61}, "notes_on_the_results": {"notes": ["Through its 6 O, Ca shares a face with 1 Ir, edges with 3 Ca and 3 Eu, and corners with 3 Ir. Through its 6 O, Eu shares edges with 6 Ca, and corners with 6 Ir. Through its 6 O, Ir shares faces with 2 Ca, and corners with 6 Ca and 6 Eu.", "The formation energy is relative to fcc Ca, distorted bcc Eu (antiferromagnetic in r²SCAN), fcc Ir and O₂ molecules.", "Its Eu has a moment of about 6 μB, which marks it as trivalent, or nearly so. The real trivalent ion has no moment in its ground state, since its orbital moment, which is left out here, cancels its spin. r²SCAN also puts its one empty majority-spin 4f level at or just above the Fermi level, which closes any real gap or makes it far too narrow.", "It has no gap, as the valence and conduction bands overlap, by at least 0.25 eV. r²SCAN puts europium's filled 4f states too high, which often closes a gap, and then makes its magnetic order unreliable. In that functional the crystal's electrons nearly fill whole bands, so the real one may well be a semiconductor."]}, "run_times": {"relaxation_and_ground_state": ["Our DFT code, r²SCAN single point, 10 runs (10 atoms, spin-polarised): from 10 s (5×5×5 k-mesh, light settings) to 33 s (98 k-points, light settings) on 4 vCPUs (Intel Xeon), summing to 3.2 min.", "Our DFT code, r²SCAN single point, 7 runs (spin-polarised): from 15 s (10 atoms, 9×9×9 k-mesh) to 34 s (40 atoms, 54 k-points, light settings) on 16 vCPUs (Intel Xeon), summing to 2.5 min.", "Our DFT code, r²SCAN relaxation, 2 runs (10 atoms, 7×7×7 k-mesh, spin-polarised): 9 s (6 steps) and 12 s (5 steps) on 16 vCPUs (AMD EPYC).", "Our DFT code, r²SCAN single point with band energies, 2 runs (10 atoms, 9×9×9 k-mesh, spin-polarised): 16 s (bands at 7 k-points) and 28 s (bands at 294 k-points) on 16 vCPUs (Intel Xeon).", "Our DFT code, r²SCAN single point with density of states (10 atoms, 5×5×5 k-mesh, 10×10×10 k-mesh for the density of states, spin-polarised): 15 s on 16 vCPUs (Intel Xeon).", "Our DFT code, r²SCAN+SOC single point with density of states (10 atoms, 5×5×5 k-mesh, 10×10×10 k-mesh for the density of states): 24 s on 16 vCPUs (AMD EPYC).", "Together these used 81 vCPU-minutes."]}}